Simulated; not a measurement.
{"formula": "Ag3IrF6", "space_group": "P2_1/c", "property": "magnetic ground state among collinear orders", "method": {"name": "r²SCAN", "program": "dft", "known_error": "On insulators without a U in our tests, it told rightly whether a magnet has a net moment or is an antiferromagnet in 124 of 135, missed measured ordered moments by 0.4 μB on average, and gave an order to 9 of 22 that really have none. Its competing phases and elements may have used any of our builds. Put on one zero, their energies agreed within 0.13 meV per atom in nine of ten, but about one magnetic run in fifty ended in another state."}, "notes": ["The values leave out spin–orbit coupling.", "The ground state's two gaps alone don't show whether spin–orbit coupling has inverted the bands.", "r²SCAN puts Cu's and Ag's filled d levels too high, so such a compound's gap is typically 1 to 2 eV too narrow, and can close.", "With spin–orbit coupling a gap in r²SCAN is usually too narrow, unless the bands are inverted, so it needn't be nearer the real one than the gap without."], "structure": {"cell": {"a": 5.814, "b": 6.18, "c": 9.292, "beta": 121.28}, "sites": [["Ag", "2a", 0, 0, 0], ["Ag", "4e", 0.2051, 0.0749, 0.7459], ["Ir", "2d", 0.5, 0, 0.5], ["F", "4e", 0.165, 0.1617, 0.4493], ["F", "4e", 0.2568, 0.7389, 0.4172], ["F", "4e", 0.4104, 0.062, 0.2634]], "relaxed_in": "r²SCAN", "starting_structure": "a calculated one from the Alexandria database"}, "values": {"magnetic_order": "none", "kind_of_order_is_decided_in_this_method": true, "net_moment_μB_per_formula_unit": 0.0}, "ground_state": {"method": "r²SCAN", "program": "dft", "energy_above_hull_meV_per_atom": 13}, "notes_on_the_results": {"notes": ["No lower state came from starting with parallel or opposed spins."]}}